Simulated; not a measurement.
{"formula": "La4CoPt", "space_group": "C2/c", "property": "electric field gradients and quadrupole couplings", "method": {"name": "r²SCAN", "program": "dft", "known_error": "These runs use's own PAW data, which differ from the ground state's."}, "notes": ["The gradients are for atoms at rest. Vzz is the tensor's principal value of largest size. A coupling is the size of eQVzz/h, for the isotope's tabulated quadrupole moment Q (Stone, IAEA, INDC(NDS)-0833, 2021). A site's number counts its element's sites in the structure's order.", "Spin–orbit coupling is left out, which can move the gradients at and beside Pt. In our tests it moved some heavy elements' by next to nothing, and Bi's in Bi₂Se₃ by over half.", "We haven't compared a gradient at Pt with measurement, so the known error doesn't cover it.", "The remaining notes are on the crystal's structure and ground state.", "r²SCAN puts the magnetic metals Cr, Fe and Co too low in energy beside many of their compounds, so one that has been made can seem unstable, most of all where that element is among its competing phases."], "caution": "Some of these results are doubtful; see the notes after them.", "structure": {"cell": {"a": 14.82, "b": 7.071, "c": 7.248, "beta": 109.53}, "sites": [["La", "8f", 0.1246, 0.0482, 0.0349], ["La", "8f", 0.1302, 0.4577, 0.644], ["Co", "4c", 0.25, 0.25, 0], ["Pt", "4e", 0, 0.264, 0.25]], "relaxed_in": "r²SCAN", "starting_structure": "a calculated one from the Alexandria database"}, "values": {"sites": {"La1": {"Vzz_1e21_V_per_m2": 7.58, "asymmetry": 0.53, "isotope": "139La", "quadrupole_coupling_size_MHz": 37.8, "highest_NQR_line_MHz": 7.86}, "La2": {"Vzz_1e21_V_per_m2": -3.43, "asymmetry": 0.54, "isotope": "139La", "quadrupole_coupling_size_MHz": 17.1, "highest_NQR_line_MHz": 3.55}, "Co": {"Vzz_1e21_V_per_m2": 15.0, "asymmetry": 0.22, "isotope": "59Co", "quadrupole_coupling_size_MHz": 152, "highest_NQR_line_MHz": 32.5}, "Pt": {"Vzz_1e21_V_per_m2": -7.4, "asymmetry": 0.37, "Vzz_axis": "at 66° to its shortest bond (to La)"}}}, "ground_state": {"method": "r²SCAN", "program": "dft", "energy_above_hull_meV_per_atom": 54, "magnetic_order": "none"}, "notes_on_the_results": {"notes": ["By Löwdin's projections in the DFT code, Pt's d orbitals hold 8.98 electrons, and dxy + dx²−y² − (dxz + dyz)/2 − dz² is +0.02, with z along the axis of Vzz. These counts move charge from anions to cations, so they compare only between sites with like neighbours, and to about 0.03 electron. A positive imbalance makes Vzz more positive, but uneven p orbitals, which aren't counted, often outweigh it.", "The gradient at Pt is what is left of large parts that cancel.", "At La1, La2 and Co, a coarser mesh of k-points may change the gradient by up to a quarter, or by 0.04 × 10²¹ V/m² where it is small."]}, "run_times": {"this_property": ["r²SCAN single point with electric field gradients (12 atoms, 567 k-points): 80 s on 16 vCPUs (Intel Xeon).", "r²SCAN single point with electric field gradients on a coarser k-mesh as a check (12 atoms, 245 k-points): 1.9 min on 4 vCPUs (Intel Xeon).", "r²SCAN single point (12 atoms, 245 k-points): 29 s on 16 vCPUs (AMD EPYC).", "Together these used 37 vCPU-minutes."]}}